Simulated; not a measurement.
{"formula": "NaLiB2N2H10", "space_group": "P-1", "property": "spin–orbit splittings at the band edges", "method": {"name": "r²SCAN with spin–orbit coupling", "program": "dft", "known_error": "In our tests on 11 semiconductors with no atom heavier than tellurium, r²SCAN's split-off energies were typically 5% under the measured ones (in Carrier and Wei, arXiv:cond-mat/0403409), while its gaps are usually too narrow, and its spin splittings have had only one test against measurement (Sakano et al., arXiv:1205.3005)."}, "notes": ["The bands, and so the gap, were made self-consistent with spin–orbit coupling, with no atom moved.", "The crystal has an inversion, which with time reversal keeps every level twofold, so no band's spins are split.", "Coordinates of k are in the reciprocal axes of the conventional cell.", "The remaining notes are on the crystal's structure and ground state.", "The gap in r²SCAN is typically 20 to 30% too narrow, by our tests."], "caution": "The crystal's structure or ground state is in some doubt; see the notes after the results.", "values": {"r²SCAN_gap_without_the_coupling_eV": 4.6, "r²SCAN_gap_with_the_coupling_eV": 4.6, "valence_top_at": "near k = (0.42, 0.25, −0.25)", "conduction_bottom_at": "zone-boundary point k = (0, 0, 0.5)", "valence_spin_splitting_meV": 0, "valence_spin_splitting_coefficient_α_eV_Å": 0, "conduction_spin_splitting_meV": 0, "conduction_spin_splitting_coefficient_α_eV_Å": 0}, "structure": {"cell": {"a": 5.056, "b": 7.147, "c": 8.777, "alpha": 102.55, "beta": 101.36, "gamma": 109.6}, "sites": [["Na", "2i", 0.1476, 0.268, 0.4813], ["Li", "2i", 0.4907, 0.061, 0.8697], ["B", "2i", -0.0366, 0.8717, 0.2478], ["B", "2i", 0.3551, 0.6894, 0.6967], ["N", "2i", 0.1078, 0.7573, 0.1429], ["N", "2i", 0.4883, 0.2214, 0.1163], ["H", "2i", 0.0452, 0.9756, 0.7941], ["H", "2i", -0.0232, 0.6825, 0.0262], ["H", "2i", 0.0974, 0.5725, 0.6704], ["H", "2i", 0.1159, 0.9365, 0.3904], ["H", "2i", 0.1325, 0.6419, 0.1868], ["H", "2i", 0.2677, 0.1704, 0.0979], ["H", "2i", 0.2911, 0.2366, 0.7577], ["H", "2i", 0.3625, 0.8316, 0.6373], ["H", "2i", 0.4738, 0.5898, 0.6231], ["H", "2i", 0.5394, 0.341, 0.0678]], "relaxed_in": "r²SCAN", "starting_structure": "a calculated one from the Open Quantum Materials Database"}, "ground_state": {"method": "r²SCAN", "program": "dft", "energy_above_hull_meV_per_atom": 34, "magnetic_order": "none"}, "notes_on_the_results": {"notes": ["Without the coupling, neither edge is a threefold level that lies clear of the other bands, so no split-off energy is given.", "The remaining notes are on the crystal's structure and ground state.", "Learned potentials relaxed some other structures of this formula and put them higher, and DFT didn't calculate them, so one may still be lower."]}, "run_times": {"this_property": ["r²SCAN+SOC single point with band energies (32 atoms, 48 k-points, with a search for the band edges over many further k-points): 11 s on 16 vCPUs (AMD EPYC)."]}}